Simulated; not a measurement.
{"formula": "LaMg5Ir2", "space_group": "Immm", "property": "orbital make-up of the electronic states", "method": {"name": "r²SCAN, with Löwdin's projections of the states", "program": "our DFT code", "known_error": "In our tests on 61 crystals, our DFT code and VASP agreed within 0.05 eV on a centre and 1 point on a share nine times in ten, but another choice of orbitals often changes a share by 10 to 60% of itself, and typically moves a centre by 0.1 eV, or by 0.3 for an early metal's d and 0.7 for a metal's p."}, "notes": ["Our DFT code projects the states on free atoms' orbitals, made orthogonal by Löwdin's method, and our own script averages over energy, so counts and shares are approximate.", "A shell's centre is the mean energy of the middle 80% of its filled states, over all its element's atoms, and its marks are the means around their 10% and 90% points. Its count includes its share of the bonds, so a formally empty shell has one too.", "Energies are from the Fermi level, and states are counted down to −12 eV, or −17 for La 5d. A shell may have gaps between its marks, so its centre is a mean and needn't be a level. Weight in a distant band can pull a mark far out, and the centre too.", "Densities of states are of both spins, and are converged to about 5%, except beside narrow peaks and in dips. Those at the Fermi level are averaged over about 0.1 eV, so beside a steep edge they take in its tail.", "The d shell of La is wide enough to take in part of the neighbours' states, so its weight in the filled states and at the Fermi level can be too high.", "The f shell of La is empty in the free atom, so its count is mixed in from other states, and its weight in the filled states and at the Fermi level depends much on the projection.", "These states are calculated without spin–orbit coupling, which would split Ir 5d."], "caution": "Some of these results are doubtful; see the notes after them.", "values": {"filled_shells": {"La 5d": {"electrons_per_atom": 2.4, "centre_eV": -2.23, "lower_mark_eV": -4.2, "upper_mark_eV": -0.4}, "La 4f": {"electrons_per_atom": 0.2, "centre_eV": -1.63, "lower_mark_eV": -2.9, "upper_mark_eV": -0.2}, "Ir 5d": {"electrons_per_atom": 8.7, "centre_eV": -2.34, "lower_mark_eV": -3.3, "upper_mark_eV": -1.4}}, "states_at_the_fermi_level_per_eV_per_atom": 0.39, "mean_states_per_eV_per_atom_in_ranges_from_the_fermi_level": {"−1.5 to 0 eV": 0.43, "−0.3 to 0 eV": 0.41, "0 to 0.3 eV": 0.4, "0 to 1.5 eV": 0.52}, "shares_at_the_fermi_level_percent": {"La 5d": 21, "Ir 5d": 19, "La 4f": 3, "the rest": 58}, "states_at_the_fermi_level_per_eV_per_atom_of_its_element": {"La 5d": 0.65, "La 4f": 0.092, "Ir 5d": 0.29}}, "structure": {"cell": {"a": 4.213, "b": 8.243, "c": 9.772}, "sites": [["La", "2a", 0, 0, 0], ["Mg", "2d", 0.5, 0, 0.5], ["Mg", "8l", 0, 0.1804, 0.3296], ["Ir", "4j", 0.5, 0, 0.2313]], "relaxed_in": "r²SCAN", "starting_structure": "a calculated one from the Alexandria database"}, "ground_state": {"method": "r²SCAN", "program": "our DFT code", "energy_above_hull_meV_per_atom": 13, "magnetic_order": "none"}, "notes_on_the_results": {"notes": ["Within 1.5 eV of the Fermi level the density of states, per eV and atom and averaged over about 0.1 eV, is highest (0.74) at the lower end of that range. Within 1.5 eV of the Fermi level it is lowest (0.30) at −0.95 eV.", "The rest of the states lies in shells that aren't named, such as most elements' outer s, or in no orbital, as between the atoms. At the Fermi level it is so large that the named shells are a poor description. Most metals' empty p shells aren't projected on, so their neighbours' counts and shares take in part of that weight."]}, "run_times": {"this_property": ["Our DFT code, r²SCAN single point with density of states (8 atoms, 10×10×10 k-mesh, 18×18×18 k-mesh for the density of states): 58 s on 16 vCPUs (AMD EPYC)."]}}